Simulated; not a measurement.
{"property": "adsorption energy", "adsorbate": "AlMe3", "adsorbate_name": "trimethylaluminium", "adsorbate_formula": "C3H9Al", "surface": "Mo(110), with half a layer of O in threefold hollows (2×1)", "series": ["Adsorption of the methylaluminium chlorides on Mo(110), with half a layer of O in threefold hollows (2×1), changing the number of Cl", "Adsorption of compounds of Al on Mo(110), with half a layer of O in threefold hollows (2×1), changing the ligands", "Adsorption of the compounds MMe3 on Mo(110), with half a layer of O in threefold hollows (2×1), changing the central atom M", "Adsorption of AlMe3 on metals with adsorbed O, changing the metal, with its usual cover of O", "Adsorption of AlMe3 on the metals, nitrides and oxides that meet in selective deposition, changing the surface"], "definition": "The energy of the slab with one adsorbate, less those of the relaxed clean slab and the free adsorbate, so that a negative one means binding. It has no zero-point, thermal or spin–orbit term.", "method": "Plane-wave PAW DFT, with a dipole correction and Gaussian smearing of 0.2 eV, extrapolated to none. r²SCAN+rVV10 relaxed the slabs at a cutoff of 570 eV with a Γ-centred 3×3 mesh. rev-vdW-DF2 and vdW-DF2 each relaxed the lowest structure and its references again, with no search of its own (so a looser form may be lower in it) and with the slab scaled to its own lattice, at 510 eV (570 for vdW-DF2). The free adsorbate is in a box, at Γ with 0.01 eV of smearing, relaxed from a conformer that the learned potential OrbMol chose. The DFT code's cutoffs are the middle of a smooth edge, and its single points have its search for lower electronic states. The slab's runs have no spin.", "slab": "The slab was cut from the bulk crystal, with 4 atomic layers. The lowest 2 are held at the bulk's places. Its cell has 64 Mo and 8 O, and one adsorbate on one side, which is 0.89 per nm².", "search": "The learned potential PET-MAD with D3 and another learned potential proposed poses from 240 starts and 48 further moves. DFT took a few steps in 11 trials, and went on to relax 5. The search was for the whole molecule, and didn't look for its reactions, whose products may lie much lower. Starts were put in contact, so a barrier may lie between the gas and a structure here.", "known_errors": "This sort of face wasn't checked against measurements. On others r²SCAN+rVV10 mostly bound small adsorbates too strongly, with mean errors of 23% for atoms, radicals and CO on bare metals, 31% for other molecules there and 41% on bare conducting compounds. Against the RPA on its own structures, on Cu, Ru, Mo and TiN, r²SCAN+rVV10 bound molecules more strongly by 0.42 eV on average (44%, in 38 cases), and atoms and radicals by 0.45 eV (12%, in 17). rev-vdW-DF2 did so by 21% and 13%. In 70 random cases, two searches that were at least as thorough as this one differed by over 0.05 eV in five (by up to 1.2 eV, or about 50%), and in a sixth only one of them found a minimum with the molecule whole. So a lower structure is missed in a few per cent or more. In 25 cases, 1.3 to 2 times the area moved the energy by 0.02 eV on average (1%), and 0.19 at most. On ten metallic faces two more held layers moved CO's and O's energies by 0.06 eV on average (2%), and by 0.13 at most.", "notes": ["The pattern of O is borrowed from W(110).", "The energies count from a single molecule, but its vapour can be largely dimers or larger clusters, from which it would bind less strongly."], "adsorption_energy_eV": {"r²SCAN+rVV10": -1.51, "rev-vdW-DF2": -1.26, "vdW-DF2": null}, "why_null": {"vdW-DF2": "It didn't keep this form in that functional. It is split into C2H6Al (bonded to the surface's O) and CH3 (bonded to the surface's Mo). Within the adsorbate 1 Al–C bond opened."}, "agreement": "The 2 functionals agree on the sign. They span 0.25 eV, or 17% of r²SCAN+rVV10's value.", "the_same_from_half_of_Al2Me6_eV": {"r²SCAN+rVV10": -0.95, "rev-vdW-DF2": -0.81, "vdW-DF2": null}, "lower_product_from_another_start": {"about": "So in r²SCAN+rVV10 the whole adsorbate is at best metastable. The barrier to this wasn't calculated and may be high, and other products may lie lower.", "binding": "It is split into C2H6Al (bonded to the surface's O) and CH3 (bonded to the surface's Mo). Within the adsorbate 1 Al–C bond opened.", "energy_from_the_same_zero_eV": {"r²SCAN+rVV10": -2.7, "rev-vdW-DF2": -2.37, "vdW-DF2": -1.83}}, "log10_of_the_desorption_rate_per_s": {"about": "Only an estimate, which takes the binding energy for the barrier. Its prefactor of 1e16 per second is assumed, and could be off by two or three powers of ten. Each 0.1 eV of error in the energy is about another, and r²SCAN+rVV10 mostly binds too strongly, so the true rate is probably higher, and may lie outside the range. A reaction may come first.", "150 °C": {"r²SCAN+rVV10": -2, "range_over_the_functionals": [-2, 1]}, "300 °C": {"r²SCAN+rVV10": 3, "range_over_the_functionals": [3, 5]}}, "in_r²SCAN+rVV10": {"geometry": {"about": "A bond here is a distance within 0.4 Å of the sum of two covalent radii, or 0.3 Å with H.", "binding": "Its Al is bonded to 1 O of the surface; 1 of its C is bonded to 1 Mo of the surface.", "bonds_to_the_surface": {"adsorbate Al (which had bonds to 3 C) to surface O (which had bonds to 3 Mo)": {"ang": [1.85], "bond_index_ICOBI": [0.49]}, "adsorbate C (which had bonds to 1 Al and 3 H) to surface Mo (which had 1 O among its neighbours)": {"ang": [2.33], "bond_index_ICOBI": [0.39]}}, "height_of_its_lowest_C_over_the_outermost_O_ang": 1.33, "its_most_changed_bonds_free_and_adsorbed_ang": {"Al–C": [[1.953, 2.167], [1.953, 1.966], [1.953, 1.951]], "C–H": [[1.095, 1.122], [1.092, 1.105], [1.095, 1.09], [1.092, 1.095]]}, "angles_free_and_adsorbed_deg": {"at its bonded Al": [[120.0, 120.0, 120.0], [100.5, 110.5, 120.8]]}, "largest_move_in_the_slab_but_for_H_ang": {"Mo": 0.26}, "shortest_distance_to_its_periodic_images_ang": 6.04}, "parts_of_the_energy_eV": {"straining_the_slab": 0.52, "straining_the_adsorbate": 1.43, "between_its_periodic_images_without_the_slab": -0.01, "joining_the_two_in_those_shapes": -3.45}, "rVV10's_term_within_the_whole_eV": -0.51, "bader_charges_e": {"net_on_the_adsorbate's_atoms": 0.26, "at_its_closest_bonds_before_and_after": {"adsorbate Al (which had bonds to 3 C)": [2.35, 2.42], "surface O (which had bonds to 3 Mo)": [-1.09, -1.36], "adsorbate C (which had bonds to 1 Al and 3 H)": [-0.75, -0.7], "surface Mo (which had 1 O among its neighbours)": [0.37, 0.55]}}, "dipole_of_the_free_adsorbate_debye": 0.0, "work_function_clean_and_covered_eV": [5.17, 4.96], "d_band_centre_of_the_clean_site_from_the_fermi_level_eV": {"Mo": -0.37}, "structure": {"about": "In Å, from the slab's nearest atom, with z along the outward normal.", "cell_ang": [[10.891, 0.0, 0.0], [-3.63, 10.268, 0.0], [0.0, 0.0, 29.0]], "adsorbate": ["Al -0.90 0.26 1.59", "C -1.63 -1.49 2.13", "H -2.03 -1.40 3.15", "H -0.83 -2.24 2.17", "H -2.44 -1.90 1.52", "C -2.74 1.35 1.24", "H -3.54 0.69 1.58", "H -3.25 2.26 0.83", "H -2.28 1.86 2.11", "C 0.28 1.26 2.78", "H -0.16 1.43 3.76", "H 1.21 0.70 2.94", "H 0.55 2.24 2.37"], "nearest_atoms_of_the_slab": ["O 0.00 0.00 0.00", "Mo -2.33 1.63 -1.04", "O -5.46 -0.04 -0.11", "O -0.74 2.64 -0.05", "Mo -4.94 1.59 -1.24", "O -4.54 -2.61 -0.11", "O 0.88 -2.58 -0.09", "Mo -3.22 4.29 -1.31", "Mo -1.45 -0.87 -1.33", "O -6.34 2.54 -0.11", "Mo -3.10 -3.54 -1.22", "Mo -4.03 -0.98 -1.23", "O -1.80 5.12 -0.12", "Mo 0.53 1.64 -1.25", "Mo -0.50 -3.43 -1.27", "Mo -5.81 4.17 -1.22", "Mo 1.42 -0.95 -1.20", "O -3.62 -5.16 -0.11"]}}, "as_the_other_functionals_relaxed_it": {"rev-vdW-DF2": {"lattice_longer_by_percent": 0.1, "bond_from_its_Al_to_O_ang": 1.87}}, "orbital_levels_from_the_vacuum_eV": {"about": "An empty level within 1.2 eV of the vacuum is left out.", "r²SCAN+rVV10": {"free_adsorbate": {"highest_filled": -6.51}}}, "runs_below": "They are those on the slab with its adsorbate, and any that ran out of memory. The references' had like inputs, and are left out with their warnings. The first steps were stopped after six on purpose, which the DFT code can call a failure.", "run_times": ["relaxations with a learned potential, and not DFT (85 atoms): 29 s on one shared H100.", "search for poses with the learned potential PET-MAD-S 1.6.0 and D3 (85 atoms): 981 s on 16 vCPUs (AMD EPYC).", "r²SCAN+rVV10 first steps from several poses in the DFT code, 4 runs (85 atoms): 623 to 2,359 s each on 8 vCPUs (AMD EPYC, Intel Xeon).", "r²SCAN+rVV10 relaxation, 4 runs (85 atoms): 588 to 2,849 s each on 8 vCPUs (AMD EPYC).", "r²SCAN+rVV10 single point, 2 runs (85 atoms): 286 to 440 s each on 16 vCPUs (AMD EPYC).", "run in the DFT code that needed more memory, 4 runs: 50 to 353 s each on 8 vCPUs (AMD EPYC).", "rev-vdW-DF2 relaxation, 2 runs (85 atoms): 557 to 1,294 s each on 8 vCPUs (AMD EPYC).", "rev-vdW-DF2 single point, 2 runs (85 atoms): 80 to 95 s each on 16 vCPUs (AMD EPYC).", "vdW-DF2 relaxation, 2 runs (85 atoms): 808 to 1,420 s each on 16 vCPUs (AMD EPYC, Intel Xeon).", "vdW-DF2 single point, 2 runs (85 atoms): 78 to 117 s each on 16 vCPUs (AMD EPYC)."]}